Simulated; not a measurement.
{"formula": "Sc4Bi3Te", "space_group": "Cmmm", "property": "electron–phonon coupling and superconductivity", "method": {"name": "Harmonic phonons and their coupling to the electrons by linear response in PBEsol, with spin–orbit coupling, and then the isotropic Eliashberg equations, with an assumed μ* of 0.13, the conventional value (arXiv:cond-mat/9604124), which we take at the phonons' root mean square energy", "program": "dft", "known_error": "In our tests on 11 heavy superconductors it gave 0.4 to 3.4 times the measured transition temperatures, and typically 0.8 times."}, "notes": ["The mesh of phonons stands for a supercell 12 Å wide. The electrons' smearing of 0.4 eV, with which the phonons were calculated, can hide a weak charge-density wave. For the sums over the Fermi surface, the phonons and their coupling were interpolated onto a much denser mesh.", "A transition temperature of zero means that none was found down to 0.1 K.", "It's in PBEsol since we don't run r²SCAN's linear response with spin–orbit coupling."], "caution": "Some of these results are doubtful; see the notes after them.", "structure": {"cell": {"a": 8.417, "b": 11.905, "c": 4.209}, "sites": [["Sc", "4g", 0.2523, 0, 0], ["Sc", "4j", 0, 0.2509, 0.5], ["Bi", "2c", 0.5, 0, 0.5], ["Bi", "4e", 0.25, 0.25, 0], ["Te", "2d", 0, 0, 0.5]], "relaxed_in": "r²SCAN+rVV10", "starting_structure": "a calculated one from the Alexandria database"}, "values": {"electron_phonon_coupling_lambda": 0.22, "lambda_by_the_element_that_moves": {"Sc": 0.13, "Bi": 0.07, "Te": 0.02}, "three_lowest_branches_share_of_lambda_percent": 16, "most_strongly_coupled_share_of_the_zone_that_gives_half_of_lambda_percent": 42, "superconducting_temperature_K": 0.0, "superconducting_temperature_at_other_mu_star_K": {"0.10": 0, "0.16": 0}, "superconducting_temperature_anisotropic_K": 0.0, "sommerfeld_coefficient_with_phonon_enhancement_mJ_per_K2_per_mol_of_formula_units": 8.5, "states_of_both_spins_at_fermi_level_per_eV_per_atom": 0.37, "plasma_energy_eV": 3.4, "root_mean_square_fermi_speed_1e6_m_per_s": 0.56, "coupling_weighted_logarithmic_mean_phonon_energy_meV": 14, "coupling_weighted_root_mean_square_phonon_energy_meV": 18, "lambda_times_mean_square_phonon_energy_meV2": 72, "phonon_energy_below_which_half_of_lambda_lies_meV": 20, "highest_phonon_energy_meV": 27}, "ground_state": {"method": "r²SCAN+rVV10", "program": "dft", "energy_above_hull_meV_per_atom": 13, "magnetic_order": "none"}, "notes_on_the_results": {"notes": ["The values aren't for the structure given, but for the one to which it relaxes again in PBEsol without dispersion forces or spin–orbit coupling, where its volume is 2.3% smaller.", "With an eighth of the points on the mesh for the Fermi surface, λ comes out within 1%. The full mesh's density of states is within 3% of the converged one. The phonons' own mesh wasn't refined. The phonons were calculated directly at none of the wavevectors that would double the primitive cell, so an instability there could be missed."]}, "run_times": {"this_property": ["PBEsol single point, 2 runs (8 atoms): 7 s (54 k-points) and 14 s (432 k-points) on 4 vCPUs (AMD EPYC).", "PBEsol relaxation (8 atoms, 225 k-points, 4 steps): 16 s on 4 vCPUs (AMD EPYC).", "PBEsol+SOC DFPT electron–phonon coupling with its ground state, Boltzmann resistivity and Eliashberg equations (8 atoms, 243 k-points, 9-point q-mesh, 4,608-point fine k- and q-mesh): 90 min on 60 vCPUs (Intel Xeon).", "Together these used 90 vCPU-hours."]}}